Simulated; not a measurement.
{"formula": "MgNbFeIr", "space_group": "F-43m", "property": "magnetocrystalline anisotropy and orbital moments", "method": {"name": "r²SCAN with spin–orbit coupling, by second variation with a local stand-in for r²SCAN's exchange–correlation kernel in the spins' response", "program": "dft", "known_error": "On 20 ferromagnetic metals in our tests, given their measured structures and orders, it had the measured easy direction for 15 and the anisotropy constant within a factor of two for 10, but another order can reverse its sign."}, "notes": ["Orbital moments are means over a site's atoms, within atomic spheres, in second variation, and positive where parallel to the atom's spin.", "The finest k-mesh has 3,456 points, with 76 empty bands and a smearing of 0.1 eV.", "The anisotropy is for 0 K, and includes the dipolar energy. We haven't tested the orbital moments against measurements.", "The remaining notes are on the crystal's structure and ground state.", "r²SCAN puts the magnetic metals Cr, Fe and Co too low in energy beside many of their compounds, so one that has been made can seem unstable, most of all where that element is among its competing phases.", "r²SCAN can give a metal moments that are too large, or that the real one lacks, and can choose the wrong order."], "caution": "Some of these results are doubtful; see the notes after them.", "structure": {"cell": {"a": 6.227}, "sites": [["Mg", "4a", 0, 0, 0], ["Nb", "4b", 0.5, 0.5, 0.5], ["Fe", "4c", 0.25, 0.25, 0.25], ["Ir", "4d", 0.75, 0.75, 0.75]], "relaxed_in": "r²SCAN", "starting_structure": "a calculated one from the Alexandria database"}, "values": {"anisotropy_constant_MJ_per_m3": -6.16, "anisotropy_energy_meV_per_magnetic_atom": -2.3, "easy_plane_at_right_angles_to": "c", "direction_is_clear_of_the_k_point_error": true, "orbital_moments_μB": {"spins along c": {"Fe": 0.077, "Ir": 0.035}, "spins along a": {"Fe": 0.065, "Ir": 0.021}}}, "ground_state": {"method": "r²SCAN", "program": "dft", "energy_above_hull_meV_per_atom": 111, "magnetic_order": "antiferromagnetic"}, "notes_on_the_results": {"notes": ["In the calculated order, spins are opposed in 2/3 of the Fe–Fe pairs at 4.40 Å and in none at 6.23 Å. The real crystal's pattern can be another.", "Spin–orbit coupling is added to the collinear state by second variation. In r²SCAN the spin moments within atomic spheres are Fe ±2.50, Ir ±0.21 μB.", "The spins lie in the plane at right angles to c. Along c they cost 2.32 meV per magnetic atom more, so K = −6.16 MJ/m³, to within about 0.09 from the k-points and their smearing. The order has less symmetry than the crystal, and this is for the domain whose spins are reversed by the shortest step along [011] and kept by that along [110].", "In meV per magnetic atom, the energy along a less that along c is made of −2.29 from spin–orbit coupling in second variation and −0.04 from the dipolar fields of every atom's moment (without a sample's shape). Half the change in each element's spin–orbit energy is Mg +0.00, Nb −0.18, Fe −0.08, Ir −1.96. That splits what two elements cause together equally between them, and would add up to the first part if second order were exact.", "The DFT code's own check of how the spins respond is poor here, so second variation may be far off a self-consistent result.", "The remaining notes are on the crystal's structure and ground state.", "In its magnetic order, a distortion strains the crystal by up to 0.5%, which is averaged out in the structure that is given."]}, "run_times": {"this_property": ["r²SCAN single point with force-theorem magnetic anisotropy (8 atoms, 432 k-points, spin-polarised): 86 s on 4 vCPUs (AMD EPYC).", "r²SCAN single point with force-theorem magnetic anisotropy (8 atoms, 432 k-points, 3,456-point k-mesh for the non-self-consistent bands, spin-polarised): 1.7 min on 16 vCPUs (AMD EPYC).", "pymatgen, Ewald sums of magnetic dipoles: 1 s on 4 vCPUs (Intel Xeon).", "Together these used 33 vCPU-minutes."]}}